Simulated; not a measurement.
{"formula": "CsAu3Si", "space_group": "C2/m", "property": "Mössbauer parameters", "of": {"nucleus": "197Au"}, "method": {"name": "r²SCAN", "program": "dft", "known_error": "Those of linear gold(I) were 11 to 38% too small, and those of square-planar gold(III) up to 1.9 mm/s off, most of all where the measured one is near zero."}, "notes": ["Spin–orbit coupling is left out, which can move the gradients at and beside Au. In our tests it moved some heavy elements' by next to nothing, and Bi's in Bi₂Se₃ by over half.", "The line was fitted to shifts from −1.47 to +2.45 mm/s, so one outside that range may be further off."], "values": {"sites": {"Au1": {"isomer_shift_mm_per_s": null, "quadrupole_splitting_mm_per_s": 5.84, "Vzz_1e21_V_per_m2": 55.0, "asymmetry": 0.02, "Vzz_axis": "at 82° to its shortest bond (to Si)"}, "Au2": {"isomer_shift_mm_per_s": null, "quadrupole_splitting_mm_per_s": -7.13, "Vzz_1e21_V_per_m2": -67.2, "asymmetry": 0.01, "Vzz_axis": "towards a neighbouring Si"}, "Au3": {"isomer_shift_mm_per_s": null, "quadrupole_splitting_mm_per_s": 5.02, "Vzz_1e21_V_per_m2": 45.0, "asymmetry": 0.57, "Vzz_axis": "at 75° to its shortest bond (to Si)"}}}, "structure": {"cell": {"a": 11.372, "b": 7.405, "c": 7.539, "beta": 122.66}, "sites": [["Cs", "4i", 0.3278, 0, 0.4958], ["Au", "2a", 0, 0, 0], ["Au", "2c", 0, 0, 0.5], ["Au", "8j", 0.1279, 0.3145, 0.0032], ["Si", "4i", 0.1611, 0, 0.8757]], "relaxed_in": "r²SCAN", "starting_structure": "a calculated one from the Open Quantum Materials Database"}, "ground_state": {"method": "r²SCAN", "program": "dft", "energy_above_hull_meV_per_atom": 2, "magnetic_order": "none"}, "notes_on_the_results": {"notes": ["The parameters are for atoms at rest. Velocities are for the γ ray of 77.3 keV. The splitting has the sign of eQVzz, for the ground level's tabulated quadrupole moment Q of +547 mb (Stone, IAEA, INDC(NDS)-0833, 2021). A site's number counts its element's sites in the structure's order.", "At Au1 the isomer shift comes out as +3.12 mm/s.", "At Au2 the isomer shift comes out as +6.05 mm/s.", "At Au3 the isomer shift comes out as +2.88 mm/s.", "By Löwdin's projections in the DFT code, Au1's d orbitals hold 9.64 electrons, and dxy + dx²−y² − (dxz + dyz)/2 − dz² is −0.13, with z along the axis of Vzz; Au2's d orbitals hold 9.68 electrons, and dxy + dx²−y² − (dxz + dyz)/2 − dz² is +0.18, with z along the axis of Vzz; Au3's d orbitals hold 9.66 electrons, and dxy + dx²−y² − (dxz + dyz)/2 − dz² is −0.10, with z along the axis of Vzz. These counts move charge from anions to cations, so they compare only between sites with like neighbours, and to about 0.03 electron. A positive imbalance makes Vzz more positive, but uneven p orbitals, which aren't counted, often outweigh it.", "The isomer shift is against a source in Pt, from the density at the nucleus by a straight line that is fitted to the measured shifts of 12 sites. It misses those by nearly a fifth of their range, so the shift isn't given as a value."]}, "run_times": {"this_property": ["r²SCAN single point with electric field gradients (10 atoms, 1,452 k-points): 38 s on 16 vCPUs (Intel Xeon).", "r²SCAN single point with electric field gradients on a coarser k-mesh as a check (10 atoms, 720 k-points): 2.5 min on 4 vCPUs (Intel Xeon).", "r²SCAN single point (10 atoms, 336 k-points): 20 s on 16 vCPUs (Intel Xeon).", "Together these used 25 vCPU-minutes."]}}